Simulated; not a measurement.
{"formula": "CuCoMnO4", "space_group": "C222_1", "property": "relaxed structure and formation energy", "method": {"name": "r²SCAN+U (U = 3 eV on Cu, 2.3 eV on Co and 1.7 eV on Mn)", "program": "dft", "known_error": "On oxides, oxysalts and halides of mono- and divalent Cu in our tests, each left out of the fit of its elements' energies, it missed measured formation enthalpies by 0.02 eV per atom on average. Its competing phases and elements may have used any of our builds. Put on one zero, their energies agreed within 0.13 meV per atom in nine of ten, but about one magnetic run in fifty ended in another state."}, "notes": ["A learned potential took the relaxation's first steps, and DFT finished it. No distortion of lower symmetry was looked for, except any that an order of spins or orbitals brings, so the crystal may be unstable against one.", "The hull is built from a list of measured and predicted phases of these elements, in the same method. Most of those were relaxed by a learned potential and then loosely by DFT, which in a few left the potential's cell as it was.", "The energies of the metals with a U, and of O₂, F₂ and Cl₂, each have a shift that is fitted to measured formation enthalpies.", "A label such as Co1 counts that element's sites, in the structure's order.", "The formation energy is relative to Cu's fitted energy, Co's fitted energy, Mn's fitted energy and O₂'s fitted energy.", "Our list of phases has no other structure of this formula, so none was compared.", "In our tests on ten oxides and oxychlorides of divalent Cu, the gap in r²SCAN with a U missed measured ones by 0.4 eV on average, and was from 1.0 too narrow to 0.4 too wide.", "r²SCAN+U can choose the wrong magnetic order, or give one to a crystal that really has none.", "Where Cu is beyond divalent, the gap and the moments can be false: r²SCAN with a U gave both to LaCuO₃, whose films are paramagnetic metals (Wang et al., arXiv:2504.07369, 2025).", "With a U, an order of the d orbitals can distort a crystal far more than it really does."], "caution": "Some of these results are doubtful; see the notes after them.", "values": {"formation_energy_eV_per_atom": -1.407, "energy_above_hull_meV_per_atom": 24, "band_gap_eV": 1.41, "gap_is_direct": false, "least_direct_gap_eV": 1.52, "density_g_per_cm3": 5.57, "volume_Å3_per_atom": 10.28, "magnetic_order": "antiferromagnetic", "kind_of_order_is_decided_in_this_method": true, "net_moment_μB_per_formula_unit": 0.0, "dimensions_of_bonding": 3, "is_polar": false, "nearest_neighbours_Å": {"Mn–O": 1.86, "Co–O": 1.94, "Cu–O": 1.96}, "neighbours": {"Cu": "6 O at 1.96 to 2.28 Å [CuO₆ octahedron, uneven bonds, angles 79 to 102°]", "Co1 and Co2": "4 O at 1.94 to 2.00 Å [CoO₄ tetrahedron, angles 101 to 119°]", "Mn": "6 O at 1.86 to 1.95 Å [MnO₆ octahedron, angles 81 to 96°]", "O1": "2 Mn at 1.87 and 1.94 Å, 1 Co at 1.96 Å and 1 Cu at 2.28 Å", "O2": "1 Mn at 1.92 Å, 2 Cu at 1.96 and 2.04 Å and 1 Co at 2.00 Å", "O3": "2 Mn at 1.93 and 1.95 Å, 1 Co at 1.99 Å and 1 Cu at 1.99 Å", "O4": "1 Mn at 1.86 Å, 1 Co at 1.94 Å and 2 Cu at 2.00 and 2.24 Å"}, "shortest_distances_of_other_pairs_Å": {"Cu–Cu": 2.88, "Cu–Mn": 2.88, "Mn–Mn": 2.88, "Cu–Co": 3.3, "Co–Mn": 3.39, "Co–Co": 3.6}, "lowest_mixture_of_other_formulas": [{"formula": "CoMnO3", "space_group": "R-3", "share_of_atoms": 0.714, "formation_energy_eV_per_atom": -1.678, "structure_is_from": "the Materials Project"}, {"formula": "CuO", "space_group": "C2/c", "share_of_atoms": 0.286, "formation_energy_eV_per_atom": -0.813, "structure_is_from": "the Materials Project"}], "energy_above_that_mixture_meV_per_atom": 24}, "structure": {"cell": {"a": 8.165, "b": 8.683, "c": 8.12}, "sites": [["Cu", "8c", 0.1234, 0.1284, 0.1234], ["Co", "4a", 0.7628, 0, 0], ["Co", "4b", 0, 0.7412, 0.25], ["Mn", "8c", 0.1274, 0.3793, 0.3726], ["O", "8c", 0.1094, 0.3895, 0.1429], ["O", "8c", 0.114, 0.1582, 0.372], ["O", "8c", 0.1347, 0.3969, 0.6094], ["O", "8c", 0.1446, 0.129, 0.878]], "relaxed_in": "r²SCAN+U (U = 3 eV on Cu, 2.3 eV on Co and 1.7 eV on Mn)", "before_relaxation": {"source": "a calculated one from the Open Quantum Materials Database", "space_group": "P4_122", "cell": {"a": 5.935, "c": 8.122}, "sites": [["Cu", "4a", 0, 0.2499, 0], ["Co", "4c", 0.2469, 0.2469, 0.375], ["Mn", "4b", 0.5, 0.2518, 0], ["O", "8d", 0.0233, 0.2696, 0.7582], ["O", "8d", 0.2686, 0.4869, 0.9847]]}}, "notes_on_the_results": {"notes": ["The crystal's relaxation began in space group P4_122 with 28 atoms in the primitive cell, and didn't keep that symmetry.", "Through its 6 O, Cu shares edges with 2 Cu and 4 Mn, and corners with 6 Co. Through its 4 O, each Co shares corners with 6 Cu and 6 Mn. Through its 6 O, Mn shares edges with 4 Cu and 2 Mn, and corners with 6 Co.", "Occupations of the d shells' natural orbitals, out of 1 for each spin, with U = 2.3 eV on Co and 3 eV on Cu and 1.7 eV on Mn: Cu, majority 1.00 × 3, 0.99 × 2 and minority 1.00 × 3, 0.99, 0.34; Co1, majority 1.00, 0.99 × 4 and minority 0.99, 0.98, 0.10 × 2, 0.09; Co2, majority 1.00, 0.99 × 3, 0.98 and minority 0.99, 0.97, 0.12, 0.11, 0.09; Mn, majority 0.99 × 3, 0.50, 0.49 and minority 0.33, 0.31, 0.13, 0.12, 0.11.", "The electrons with a U may settle in several states, and this is the lowest that a search found in this cell. The orbitals with a U have less symmetry than the starting structure, and the atoms were free to follow.", "The band gap is indirect, from the zone-boundary point k = (0, 0, 0.5) to the zone-boundary point k = (0, 1, 0). The least direct gap lies at the zone-boundary point k = (0, 1, 0.5). Here k is in the reciprocal axes of the conventional cell."]}, "run_times": {"relaxation_and_ground_state": ["The learned potential PET-OMat, first guess at the structure, which DFT may not use (28 atoms): 9 s on 4 vCPUs (Intel Xeon).", "r²SCAN+U single point, 20 runs (28 atoms): from 24 s (32 k-points, spin-polarised, light settings) to 71 s (36 k-points, spin-polarised, light settings) on 4 vCPUs (Intel Xeon), summing to 18 min.", "r²SCAN+U single point, 164 runs (spin-polarised): from 7 s (28 atoms, 32 k-points, light settings) to 3.1 min (28 atoms, 150 k-points) on 16 vCPUs, summing to 84 min.", "r²SCAN+U search for the lowest filling of the orbitals, 3 runs (28 atoms, 8 k-points, spin-polarised, light settings): 95 s to 5.8 min each on 4 vCPUs (Intel Xeon), summing to 12 min.", "r²SCAN+U relaxation, 8 runs (spin-polarised): from 29 s (28 atoms, 36 k-points, 8 steps) to 2.2 min (56 atoms, 16 k-points, 12 steps) on 16 vCPUs, summing to 9.2 min.", "r²SCAN+U single point with band energies, 3 runs (28 atoms, 150 k-points, spin-polarised): from 75 s (bands at 15 k-points) to 3.5 min (bands at 148 k-points) on 16 vCPUs (Intel Xeon), summing to 7.0 min.", "Together these used 29 vCPU-hours."]}}